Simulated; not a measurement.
{"formula": "Sr2PtIrO6", "space_group": "C2/m", "property": "band gap and magnetic moments under pressure", "method": {"name": "r²SCAN, from cells of slightly less and more volume with the shape and atoms relaxed, at 0 K", "program": "dft", "known_error": "In our tests of r²SCAN on nine mostly stiff crystals without moments, the gap's dE/d ln V was on average 1.0 eV from the measured one and its dE/dP 7 meV per GPa, though a soft crystal's error per GPa can be many times that, and those tests say nothing of a magnet's slopes."}, "notes": ["The remaining notes are on the crystal's structure and ground state.", "The ground state's two gaps alone don't show whether spin–orbit coupling has inverted the bands.", "With spin–orbit coupling a gap in r²SCAN is usually too narrow, unless the bands are inverted, so it needn't be nearer the real one than the gap without.", "The magnetic orders were compared without spin–orbit coupling, which is strong on Ir, and can change which is lowest.", "r²SCAN can choose the wrong magnetic order, or give one to a crystal that really has none."], "caution": "Some of these results are doubtful; see the notes after them.", "values": {"gap_slope_with_pressure_meV_per_GPa": -6.4, "gap_slope_with_log_volume_eV": 0.8, "least_direct_gap_slope_with_log_volume_eV": 0.98, "log_moment_slope_with_log_volume": 0.31, "hydrostatic_bulk_modulus_GPa": 126}, "structure": {"cell": {"a": 10.709, "b": 5.384, "c": 4.956, "beta": 108.01}, "sites": [["Sr", "4i", 0.2282, 0, 0.713], ["Pt", "2a", 0, 0, 0], ["Ir", "2d", 0, 0.5, 0.5], ["O", "4i", 0.3302, 0, 0.2305], ["O", "8j", 0.0747, 0.2473, 0.3046]], "relaxed_in": "r²SCAN", "starting_structure": "a calculated one from the Alexandria database"}, "ground_state": {"method": "r²SCAN", "program": "dft", "energy_above_hull_meV_per_atom": 35, "band_gap_eV": 0.31, "band_gap_with_spin_orbit_eV": 0.16, "magnetic_order": "antiferromagnetic"}, "notes_on_the_results": {"notes": ["With 1% less and more volume (steps of 0.01 in ln V), and the shape and atoms relaxed, in the same magnetic order, the pressure changes by +1.29 and −1.23 GPa, which is a bulk modulus of 126 GPa. Each 1% of volume changes a by 0.50%, b by 0.23% and c by 0.40%, and the angles too.", "The r²SCAN gap changes by −8 meV when squeezed and by +8 meV when stretched, so dE/d ln V is 0.80 eV and dE/dP is −6.4 meV per GPa.", "The least direct gap changes by −10 meV when squeezed and by +10 meV when stretched, so its dE/d ln V is 0.98 eV and its dE/dP is −7.8 meV per GPa.", "The integral of the spin density's size, which is 0.27 μB per atom, changes by −0.31% when squeezed and by +0.31% when stretched, so d ln m/d ln V is 0.31.", "A slope of under 1 eV in the volume is within the method's error, so even its sign is unsure.", "Spin–orbit coupling may invert the bands, and these values, which leave it out, could then be far off.", "The remaining notes are on the crystal's structure and ground state.", "Without a U, the gap in r²SCAN of a compound with moments on an open d shell can be several times too narrow."]}, "run_times": {"this_property": ["r²SCAN relaxation in a fixed cell, 7 runs (20 atoms, 160 k-points, spin-polarised): from 21 s (1 step) to 69 s (5 steps) on 16 vCPUs (AMD EPYC), summing to 4.8 min.", "r²SCAN single point with band energies, 3 runs (20 atoms, 160 k-points, bands at 50 k-points, spin-polarised): 20 to 28 s each on 16 vCPUs (AMD EPYC), summing to 74 s.", "Together these used 96 vCPU-minutes."]}}